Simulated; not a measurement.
{"formula": "La2RhCu3Sn4", "space_group": "P-4m2", "property": "plasma frequency and Fermi velocity", "method": {"name": "r²SCAN", "program": "The DFT code and BoltzTraP2 26.3.1", "known_error": "In our tests on 28 metals, its plasma frequencies missed the measured ones by 13% in the median and were mostly too high, most of all in the magnets Fe and FeSn, at 1.7 and 2.6 times the measured."}, "notes": ["BoltzTraP2 interpolated the bands from 1507 irreducible k-points. The sums over the Fermi surface are at 300 K, without spin–orbit coupling. The plasma frequency is Drude's, unscreened. All electrons are taken to have one mean free path λ, which isn't calculated. Correlations that make electrons heavier are left out."], "values": {"plasma_frequency_eV": 4.07, "rms_fermi_velocity_1e5_m_per_s": 5.43, "resistivity_times_mean_free_path_1e-16_ohm_m2": 16.9, "lowest_plasma_frequency_eV": 3.22, "highest_plasma_frequency_eV": 4.44, "resistivity_times_mean_free_path_along_best_axis_1e-16_ohm_m2": 14.4, "resistivity_times_mean_free_path_along_worst_axis_1e-16_ohm_m2": 25.7}, "structure": {"cell": {"a": 4.523, "c": 10.576}, "sites": [["La", "2g", 0, 0.5, 0.2397], ["Rh", "1a", 0, 0, 0], ["Cu", "1b", 0.5, 0.5, 0], ["Cu", "2g", 0, 0.5, 0.6324], ["Sn", "1c", 0.5, 0.5, 0.5], ["Sn", "1d", 0, 0, 0.5], ["Sn", "2g", 0, 0.5, 0.8741]], "relaxed_in": "r²SCAN", "starting_structure": "a calculated one from the Alexandria database"}, "ground_state": {"method": "r²SCAN", "program": "dft", "energy_above_hull_meV_per_atom": 37, "magnetic_order": "none"}, "notes_on_the_results": {"notes": ["The plasma frequency is 4.44 eV in the ab plane and 3.22 along c, with a root mean square of 4.07. On their own k-mesh, these sums have 0.47 states per eV and atom at the Fermi level.", "The resistivity times λ is 14.4 × 10⁻¹⁶ Ω m² in the ab plane and 25.7 along c, with a harmonic mean of 16.9."]}, "run_times": {"this_property": ["r²SCAN single point with band energies (10 atoms, 196 k-points, bands at 42 k-points): 27 s on 4 vCPUs (AMD EPYC).", "r²SCAN single point with band energies, 9 runs (10 atoms, 196 k-points): from 14 s (bands at 105 k-points) to 43 s (bands at 754 k-points) on 16 vCPUs (AMD EPYC), summing to 4.9 min.", "BoltzTraP2, band interpolation and Boltzmann transport, 5 runs (10 atoms, 5 bands): from 5 s (42 irreducible k-points) to 18 s (1,507 irreducible k-points) on 4 vCPUs (AMD EPYC), summing to 41 s.", "Together these used 83 vCPU-minutes."]}}